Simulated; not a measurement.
{"material": "amorphous SiO₂/largely crystalline HfO₂ with an oxide layer of 50% Sn and 50% Zr", "family": "dipole layers between amorphous silica and largely crystalline hafnia", "design": {"dopant": "Zr", "codopant": "Sn", "share": 50}, "added_cations_1e14_per_cm2": {"Sn": 3.63, "Zr": 3.63}, "method": "Learned potentials made this structure. NEP89 quenched the two films, and PET-MAD relaxed them, and then, with every mass set to 25 u, melted the middle of the stack at 5000 K, held it at 3200 K for 4.5 ps, cooled it to 1400 K in 9 ps and then to 100 K, and relaxed it. r²SCAN at 500 eV (PAW, Γ point, dipole correction) then relaxed it for up to 12 steps, towards 0.12 eV/Å. Atoms tagged 0 stayed where the potentials put them, and those tagged 2 moved as one body. The undoped stacks' and crystalline oxides' values were calculated beforehand in the DFT code, with the same PAW files. A threshold shift is the vacuum step of a blank, which is the same stack with a layer of HfO₂, less this stack's.", "check_against_measurements": "This method missed its check: for six elements, differences between mean shifts were 0.32 V off, where 0.25 was allowed and predicting no change gives 0.44. That supports a large change's direction, and not its size. The other quantities are unchecked. No measured shift was compared for Sn. No measured shift was compared for Zr.", "limits": "There is no silicon channel, gate metal or fixed charge, and the layer was put at the interface by hand. The potentials have no explicit long-range electrostatics. PET-MAD's energies favour large dipoles more than r²SCAN's do, so it probably exaggerates differences between layers. The slab's free faces can set its gap. The melt's height is fixed by an assumed volume for each oxide, which the added thickness mostly repeats.", "note": "This is one small glass. Its step scatters from glass to glass by 0.6 to 1.2 V, depending on the layer, so only the mean of many is a prediction. A state's shares are as the DFT code divides it among the atoms, and another division would give other shares.", "zero_of_the_shifts": "The blank only adds HfO₂ to HfO₂, which should shift nothing, yet its vacuum step lies 0.26 ± 0.05 V from that of the stack with no layer, for an unknown cause. So the zero of these shifts is unsure by about that much, and those from the blank were mostly more negative than the measured ones. This layer's mean shift is negative from the blank and positive from the stack with no layer, so the calculation doesn't show which way it moves a threshold.", "threshold_shift_of_all_cells_V": {"mean": -0.092, "standard_error": 0.066, "cells": 121, "mean_from_the_stack_with_no_layer": 0.193}, "r2SCAN": {"vacuum_step_hafnia_less_silica_eV": -1.222, "slab_gap_eV": 3.071, "highest_filled_state_shares": {"O": 0.95, "Si": 0.0, "Hf": 0.05, "Sn": 0.0, "Zr": 0.0}, "lowest_empty_state_shares": {"O": 0.56, "Si": 0.02, "Hf": 0.07, "Sn": 0.28, "Zr": 0.07}, "threshold_shift_V": 0.426, "largest_force_left_eV_per_angstrom": 0.064, "dopants": {"Sn": {"effective_coordination_number": 4.66, "oxygen_bond_angstrom": 2.009, "share_of_its_oxygens_on_Si": 0.28, "share_of_its_oxygens_on_Hf": 0.5}, "Zr": {"effective_coordination_number": 4.91, "oxygen_bond_angstrom": 2.07, "share_of_its_oxygens_on_Si": 0.16, "share_of_its_oxygens_on_Hf": 0.74}}, "Si_O_Si_bridges": 44, "oxygens_on_one_Si": 8, "O_O_bonds": 0}, "structure_from_the_learned_potentials": {"cell_angstrom": [10.5, 10.5, 29.0], "elements": "O Si O O Si O O O Si O O O Si Si O O Si O O Si Si Si O O O O O O O Si Si O O Si O Si Si O Si O O O O O O O Si O O Si O Si O Si O Si O O O Si O O O Si O O Si Si O O O O O O Hf O O Hf O Hf O Hf O O Hf O O O O O O Hf O O Hf Hf O O Hf O Hf O O O O O O Hf Hf Hf O Hf O Hf Hf O Hf O O O O Hf O O O Hf Hf O O Hf O O O Hf O O Hf O O O Hf O O O O O O O Sn O O O O O Zr Zr O Sn Zr O Zr Sn Sn O O O O O", "tags": "111010011110011110000000011011011100110100001000111110100110100100001011222122221211212122112121111122112111112221121122112212211222121112221221111111111111111111111111", "positions_angstrom": [[9.62, 9.326, 10.223], [6.944, 9.952, 13.444], [5.958, 6.157, 9.063], [5.727, 4.44, 7.265], [4.149, 7.886, 11.724], [9.86, 3.636, 5.865], [4.069, 10.345, 7.604], [7.456, 7.927, 10.377], [1.972, 1.683, 10.833], [7.031, 3.954, 9.702], [7.692, 6.055, 12.379], [3.89, 1.062, 5.261], [5.192, 7.603, 6.049], [6.08, 1.408, 11.202], [0.794, 5.272, 10.087], [3.171, 5.827, 9.086], [1.622, 6.32, 9.227], [2.062, 2.992, 5.614], [9.553, 6.292, 6.023], [6.739, 4.906, 8.423], [4.602, 10.347, 6.059], [10.162, 10.208, 6.491], [0.714, 2.523, 7.802], [4.682, 3.587, 5.177], [3.867, 2.398, 7.52], [7.832, 8.672, 12.949], [2.272, 1.003, 12.286], [0.279, 1.008, 5.694], [8.895, 2.29, 8.888], [8.47, 8.63, 9.329], [3.622, 2.554, 5.9], [1.387, 7.792, 9.892], [6.213, 0.056, 12.11], [7.195, 7.527, 11.928], [6.201, 0.14, 6.226], [4.479, 6.776, 8.893], [0.252, 8.382, 10.922], [0.504, 1.302, 10.238], [4.22, 1.172, 8.546], [3.003, 1.26, 9.661], [7.399, 4.626, 5.289], [4.439, 8.884, 5.351], [8.222, 4.952, 7.736], [5.248, 6.187, 5.255], [5.476, 1.244, 9.652], [1.017, 6.368, 7.731], [5.783, 4.693, 5.672], [9.318, 7.638, 8.359], [9.986, 7.186, 11.624], [0.517, 4.229, 11.268], [2.153, 9.472, 14.232], [2.294, 9.928, 12.669], [7.848, 0.612, 14.18], [8.778, 4.847, 6.19], [3.686, 9.396, 12.059], [7.301, 9.563, 6.729], [8.658, 9.953, 5.95], [1.803, 3.244, 11.187], [3.11, 6.962, 12.603], [10.303, 7.266, 7.115], [5.354, 2.517, 12.199], [10.142, 0.188, 8.045], [4.367, 7.405, 7.42], [8.275, 3.025, 10.179], [7.586, 9.566, 8.332], [0.325, 8.695, 6.461], [10.347, 1.604, 8.813], [0.586, 2.57, 6.186], [9.496, 3.708, 10.973], [6.732, 8.081, 6.326], [7.62, 1.893, 11.11], [4.272, 7.827, 10.107], [8.774, 9.489, 21.808], [5.275, 6.766, 22.008], [1.776, 8.24, 23.393], [5.329, 5.473, 18.035], [3.517, 1.845, 23.817], [0.022, 0.404, 22.287], [5.268, 4.237, 21.811], [0.022, 5.653, 22.294], [0.001, 5.258, 20.173], [5.277, 8.24, 23.398], [3.595, 5.505, 20.189], [8.646, 6.21, 15.104], [7.023, 0.402, 22.294], [4.03, 7.172, 15.717], [7.021, 1.842, 23.822], [9.106, 7.747, 17.976], [0.025, 9.536, 23.76], [1.773, 6.766, 22.006], [2.527, 5.074, 15.228], [8.787, 4.361, 19.688], [1.772, 1.516, 22.001], [3.563, 3.487, 16.919], [8.769, 2.989, 23.398], [9.963, 9.34, 19.199], [3.52, 0.241, 20.044], [6.594, 8.057, 19.65], [7.361, 1.327, 18.506], [3.606, 10.226, 16.258], [1.769, 2.988, 23.395], [7.028, 9.536, 23.771], [1.409, 7.972, 16.424], [1.153, 9.882, 18.101], [3.525, 7.096, 23.817], [9.98, 9.552, 15.557], [5.663, 2.566, 18.446], [5.018, 4.143, 19.645], [1.914, 1.242, 19.36], [2.151, 7.707, 18.315], [0.022, 1.841, 23.818], [3.523, 5.653, 22.292], [8.774, 6.767, 22.006], [4.438, 1.567, 16.967], [1.843, 4.559, 19.666], [8.772, 1.519, 22.005], [1.592, 10.236, 16.093], [0.754, 7.941, 19.658], [3.527, 9.538, 23.769], [0.026, 7.094, 23.822], [8.827, 0.071, 17.786], [7.06, 6.727, 18.326], [5.28, 9.487, 21.812], [5.273, 1.515, 22.008], [6.946, 5.195, 20.099], [8.776, 8.24, 23.395], [7.022, 5.652, 22.296], [10.263, 4.185, 16.029], [0.875, 3.119, 18.546], [3.522, 0.402, 22.291], [7.013, 4.284, 23.772], [1.779, 9.487, 21.808], [5.734, 10.488, 17.734], [5.269, 2.99, 23.397], [6.84, 0.304, 20.138], [0.161, 0.513, 20.149], [5.266, 9.517, 19.663], [8.764, 4.239, 21.814], [7.027, 7.092, 23.823], [1.77, 4.237, 21.812], [8.304, 4.301, 15.877], [0.015, 4.284, 23.768], [3.518, 4.287, 23.769], [8.542, 2.509, 19.485], [5.157, 1.844, 15.209], [0.347, 7.066, 14.313], [3.201, 2.965, 19.73], [6.667, 7.664, 16.692], [6.185, 2.94, 13.948], [8.064, 3.468, 14.065], [5.616, 7.539, 12.269], [2.041, 5.726, 18.027], [7.96, 2.314, 16.616], [5.98, 4.538, 15.266], [2.318, 6.938, 14.428], [1.424, 3.341, 16.577], [2.37, 1.441, 17.353], [9.024, 0.82, 15.801], [9.79, 7.65, 16.061], [8.251, 5.064, 17.835], [5.142, 8.845, 16.242], [4.355, 5.198, 16.248], [9.494, 6.065, 13.161], [5.868, 9.468, 14.552], [0.473, 1.496, 15.735], [0.424, 4.766, 12.794], [0.998, 9.319, 11.97], [4.027, 8.388, 18.425]]}, "structure_after_r2SCAN": {"cell_angstrom": [10.5, 10.5, 29.0], "elements": "O Si O O Si O O O Si O O O Si Si O O Si O O Si Si Si O O O O O O O Si Si O O Si O Si Si O Si O O O O O O O Si O O Si O Si O Si O Si O O O Si O O O Si O O Si Si O O O O O O Hf O O Hf O Hf O Hf O O Hf O O O O O O Hf O O Hf Hf O O Hf O Hf O O O O O O Hf Hf Hf O Hf O Hf Hf O Hf O O O O Hf O O O Hf Hf O O Hf O O O Hf O O Hf O O O Hf O O O O O O O Sn O O O O O Zr Zr O Sn Zr O Zr Sn Sn O O O O O", "tags": "111010011110011110000000011011011100110100001000111110100110100100001011222122221211212122112121111122112111112221121122112212211222121112221221111111111111111111111111", "positions_angstrom": [[9.604, 9.358, 10.206], [6.968, 10.029, 13.298], [5.949, 6.143, 9.074], [5.727, 4.44, 7.265], [4.166, 7.96, 11.643], [9.86, 3.636, 5.865], [4.069, 10.345, 7.604], [7.437, 7.94, 10.338], [1.986, 1.716, 10.818], [7.039, 3.956, 9.699], [7.682, 6.073, 12.282], [3.89, 1.062, 5.261], [5.192, 7.603, 6.049], [6.112, 1.439, 11.103], [0.791, 5.306, 10.065], [3.172, 5.842, 9.115], [1.629, 6.352, 9.217], [2.062, 2.992, 5.614], [9.553, 6.292, 6.023], [6.739, 4.906, 8.423], [4.602, 10.347, 6.059], [10.162, 10.208, 6.491], [0.714, 2.523, 7.802], [4.682, 3.587, 5.177], [3.867, 2.398, 7.52], [7.835, 8.706, 12.879], [2.269, 1.06, 12.286], [0.279, 1.008, 5.694], [8.894, 2.288, 8.863], [8.47, 8.635, 9.315], [3.622, 2.554, 5.9], [1.398, 7.836, 9.847], [6.228, 0.055, 11.944], [7.179, 7.552, 11.884], [6.201, 0.14, 6.226], [4.479, 6.776, 8.893], [0.257, 8.421, 10.87], [0.517, 1.329, 10.237], [4.22, 1.172, 8.546], [3.031, 1.252, 9.684], [7.399, 4.626, 5.289], [4.439, 8.884, 5.351], [8.222, 4.952, 7.736], [5.248, 6.187, 5.255], [5.519, 1.28, 9.567], [1.017, 6.368, 7.731], [5.783, 4.693, 5.672], [9.318, 7.638, 8.359], [9.996, 7.216, 11.56], [0.541, 4.246, 11.224], [2.22, 9.453, 14.112], [2.327, 9.967, 12.573], [7.878, 0.718, 13.973], [8.778, 4.847, 6.19], [3.722, 9.484, 11.941], [7.301, 9.563, 6.729], [8.658, 9.953, 5.95], [1.839, 3.284, 11.136], [3.08, 7.05, 12.467], [10.303, 7.266, 7.115], [5.38, 2.564, 12.067], [10.142, 0.188, 8.045], [4.367, 7.405, 7.42], [8.297, 3.041, 10.15], [7.586, 9.566, 8.332], [0.325, 8.695, 6.461], [10.347, 1.604, 8.813], [0.586, 2.57, 6.186], [9.522, 3.731, 10.925], [6.732, 8.081, 6.326], [7.662, 1.908, 11.089], [4.302, 7.892, 10.04], [8.864, 9.662, 21.533], [5.365, 6.939, 21.732], [1.866, 8.413, 23.118], [5.425, 5.62, 17.764], [3.607, 2.018, 23.542], [0.111, 0.577, 22.012], [5.358, 4.41, 21.536], [0.112, 5.826, 22.019], [0.086, 5.42, 19.903], [5.367, 8.413, 23.123], [3.681, 5.673, 19.911], [8.629, 6.337, 14.948], [7.113, 0.575, 22.019], [4.044, 7.283, 15.544], [7.11, 2.015, 23.547], [9.143, 7.907, 17.778], [0.115, 9.708, 23.485], [1.863, 6.939, 21.73], [2.56, 5.168, 15.042], [8.874, 4.513, 19.435], [1.861, 1.689, 21.726], [3.642, 3.628, 16.709], [8.859, 3.162, 23.123], [9.997, 9.501, 18.993], [3.608, 0.42, 19.769], [6.654, 8.216, 19.415], [7.432, 1.481, 18.248], [3.648, 10.393, 16.037], [1.859, 3.161, 23.119], [7.118, 9.709, 23.495], [1.402, 8.108, 16.248], [1.229, 10.031, 17.895], [3.614, 7.269, 23.542], [10.032, 9.692, 15.287], [5.755, 2.722, 18.195], [5.104, 4.309, 19.384], [1.979, 1.402, 19.11], [2.19, 7.863, 18.112], [0.111, 2.014, 23.543], [3.612, 5.826, 22.017], [8.864, 6.94, 21.731], [4.502, 1.714, 16.753], [1.924, 4.712, 19.404], [8.862, 1.692, 21.73], [1.642, 10.379, 15.91], [0.774, 8.096, 19.435], [3.617, 9.711, 23.494], [0.116, 7.267, 23.546], [8.906, 0.215, 17.531], [7.142, 6.9, 18.092], [5.37, 9.66, 21.537], [5.363, 1.688, 21.733], [7.034, 5.367, 19.839], [8.866, 8.413, 23.12], [7.112, 5.824, 22.02], [10.32, 4.318, 15.812], [0.959, 3.275, 18.298], [3.612, 0.575, 22.016], [7.102, 4.457, 23.497], [1.869, 9.66, 21.532], [5.796, 10.63, 17.501], [5.359, 3.163, 23.122], [6.944, 0.455, 19.876], [0.224, 0.686, 19.891], [5.346, 9.687, 19.41], [8.853, 4.412, 21.539], [7.116, 7.265, 23.548], [1.859, 4.41, 21.536], [8.379, 4.419, 15.703], [0.104, 4.457, 23.493], [3.608, 4.46, 23.494], [8.617, 2.669, 19.204], [5.27, 1.971, 15.025], [0.339, 7.115, 14.183], [3.294, 3.127, 19.468], [6.727, 7.848, 16.474], [6.276, 3.066, 13.756], [8.148, 3.629, 13.85], [5.603, 7.571, 12.235], [2.104, 5.896, 17.785], [8.022, 2.432, 16.353], [6.003, 4.688, 14.988], [2.304, 7.054, 14.294], [1.501, 3.479, 16.312], [2.415, 1.602, 17.103], [9.095, 0.948, 15.543], [9.78, 7.811, 15.85], [8.334, 5.232, 17.6], [5.142, 8.965, 16.072], [4.413, 5.325, 16.014], [9.484, 6.06, 13.052], [5.869, 9.608, 14.396], [0.526, 1.626, 15.484], [0.444, 4.783, 12.745], [1.018, 9.375, 11.891], [4.076, 8.554, 18.186]]}, "run_times": ["melt and quench of 2 cells with the learned potential PET-MAD, 64 runs (168 atoms): 2,034 to 7,077 s each on 4 vCPUs (AMD EPYC, Intel Xeon).", "r²SCAN relaxation, 127 runs (168 atoms): 129 to 1,223 s each on 16 vCPUs (AMD EPYC, Intel Xeon).", "HSE06 single point, 4 runs (168 atoms): 592 to 696 s each on 16 vCPUs (AMD EPYC, Intel Xeon)."]}